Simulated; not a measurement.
{"formula": "Hf3Pt12Al", "space_group": "P4/mmm", "property": "optical response and colour of a metal", "method": {"name": "r²SCAN", "program": "dft", "known_error": "In our tests on 21 metals, its reflectance near 633 nm missed the measured one by 4 percentage points in the median, but by 19 to 28 in copper, TiN and AuAl₂, and in an earlier test by 38 in VN."}, "notes": ["The spectrum is that of independent particles, without local fields or spin–orbit coupling. The free electrons' damping isn't calculated, but taken as 0.1 eV. The transitions between bands are smeared by 0.1 eV, and their lifetimes, which would smooth peaks and dips, are left out.", "A reflectance is a flat surface's at normal incidence, and the colour is that of its mirror reflection in daylight. They and ε are means over polarisations. The film is free-standing and has that mean ε, and the sunlight is AM1.5G. The sphere is far smaller than the wavelength, and a value for a range is a mean over photon energy. The dip is the lowest clear local minimum from 390 to 750 nm, and its place is only rough.", "The lowest plasmon is taken as the first energy at which ε₁ rises through zero with an ε₂ under 2, or under 5 if that zero is sharp."], "structure": {"cell": {"a": 3.984, "c": 15.87}, "sites": [["Hf", "1a", 0, 0, 0], ["Hf", "2g", 0, 0, 0.2555], ["Pt", "1c", 0.5, 0.5, 0], ["Pt", "1d", 0.5, 0.5, 0.5], ["Pt", "2h", 0.5, 0.5, 0.2529], ["Pt", "4i", 0, 0.5, 0.1266], ["Pt", "4i", 0, 0.5, 0.3791], ["Al", "1b", 0, 0, 0.5]], "relaxed_in": "r²SCAN", "starting_structure": "a calculated one from the Alexandria database"}, "values": {"unscreened_plasma_energy_of_free_electrons_eV": 2.68, "least_unscreened_plasma_energy_over_polarisations_eV": 2.47, "polarisation_of_plasmon_and_onset": "across c", "lowest_plasmon_eV": null, "interband_onset_eV": null, "reflectance_percent": {"450 nm": 60, "550 nm": 57, "633 nm": 60, "650 nm": 60}, "permittivity_at_633_nm": {"ε1": 18, "ε2": 39}, "dip_in_reflectance": {"wavelength_nm": 510, "reflectance_percent": 54}, "interband_ε2": {"0.5 eV": 22, "0.75 eV": 17, "1 eV": 16, "1.25 eV": 19, "1.5 eV": 22, "2 eV": 39, "3 eV": 25, "5 eV": 10}, "colour_CIELAB": {"L*": 80, "a*": 4, "b*": -1, "C*": 4}, "sunlight_absorbed_by_an_opaque_piece_percent": 45, "daylight_through_a_10_nm_film_percent": 13, "width_of_hyperbolic_range_eV": 0.0, "absorption_of_a_small_sphere_in_water_um2_per_um3": {"400 to 700 nm": 7.8, "700 to 1350 nm": 2.1}, "mean_interband_ε2_from_800_to_2500_nm": 19}, "ground_state": {"method": "r²SCAN", "program": "dft", "energy_above_hull_meV_per_atom": 0, "magnetic_order": "none"}, "notes_on_the_results": {"notes": ["The free electrons' plasma energy is 2.68 eV (2.8 across c and 2.5 along c). The plasmon is given for light polarised across c, where the crystal conducts best. That polarisation's ε₁ first rises through zero at 0.44 eV, but with an ε₂ of 26 that is too damped to count as a plasmon. That polarisation has no plasmon up to 24 eV.", "Up to 8 eV, the mean ε₂ of the transitions between bands has local peaks of 39 at 2.0 eV and 33 at 2.7 eV. For light polarised across c, the ε₂ of the transitions between bands is already over 1 at 0.3 eV, the lowest energy that is looked at, so no onset is given.", "The absorption of a small sphere of it in water has no strong, clear peak between 0.5 and 5 eV, but rises to 50 μm² per μm³ by 5 eV. The sphere's plasmon needs ε₁ near −3.5 and a small ε₂.", "From 3.79 eV to 4.04 eV, ε₁ is negative for one polarisation and positive for another, and that is the widest of several such stretches. But to count as hyperbolic it has to be larger in size than ε₂ in both, and no such range is 0.05 eV wide. Within that stretch it comes nearest at 3.90 eV, where ε is −1.9 + 15i across c and 1.7 + 14i along c."]}, "run_times": {"this_property": ["r²SCAN single point with independent-particle optics (16 atoms, 256 k-points, 128-point k-mesh for the optics, 302 bands, k·p interpolation between the k-points): 14 min on 4 vCPUs (Intel Xeon)."]}}